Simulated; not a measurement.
{"formula": "Hg2SnI2", "space_group": "Cmmm", "property": "optical response and colour of a metal", "method": {"name": "r²SCAN+rVV10", "program": "dft", "known_error": "In our tests on 21 metals, its reflectance near 633 nm missed the measured one by 4 percentage points in the median, but by 19 to 28 in copper, TiN and AuAl₂, and in an earlier test by 38 in VN."}, "notes": ["The spectrum is that of independent particles, without local fields or spin–orbit coupling. The free electrons' damping isn't calculated, but taken as 0.1 eV. The transitions between bands are smeared by 0.1 eV, and their lifetimes, which would smooth peaks and dips, are left out.", "The lowest plasmon is taken as the first energy at which ε₁ rises through zero with an ε₂ under 2, or under 5 if that zero is sharp. The strongest peak of energy loss can lie far higher."], "caution": "Some of these results are doubtful; see the notes after them.", "values": {"unscreened_plasma_energy_of_free_electrons_eV": 1.66, "least_unscreened_plasma_energy_over_polarisations_eV": 0.58, "polarisation_of_plasmon_and_onset": "along a", "lowest_plasmon_eV": 7.74, "interband_onset_eV": null, "reflectance_percent": {"450 nm": 37, "550 nm": 41, "633 nm": 40, "650 nm": 40}, "permittivity_at_633_nm": {"ε1": 6.6, "ε2": 3.4}, "dip_in_reflectance": {"wavelength_nm": 420, "reflectance_percent": 36}, "interband_ε2": {"0.5 eV": 68, "0.75 eV": 9.2, "1 eV": 2.5, "1.25 eV": 0.94, "1.5 eV": 0.59, "2 eV": 3.5, "3 eV": 7.6, "5 eV": 5.3}, "colour_CIELAB": {"L*": 70, "a*": -3, "b*": 4, "C*": 5}, "sunlight_absorbed_by_an_opaque_piece_percent": 56, "daylight_through_a_10_nm_film_percent": 49, "width_of_hyperbolic_range_eV": 1.28, "absorption_of_a_small_sphere_in_water_um2_per_um3": {"400 to 700 nm": 20, "700 to 1350 nm": 2.4}, "mean_interband_ε2_from_800_to_2500_nm": 8.8}, "structure": {"cell": {"a": 8.548, "b": 9.57, "c": 4.402}, "sites": [["Hg", "4g", 0.3358, 0, 0], ["Sn", "2a", 0, 0, 0], ["I", "4j", 0, 0.2312, 0.5]], "relaxed_in": "r²SCAN+rVV10", "starting_structure": "a calculated one from the Alexandria database"}, "ground_state": {"method": "r²SCAN+rVV10", "program": "dft", "energy_above_hull_meV_per_atom": 62, "magnetic_order": "none"}, "notes_on_the_results": {"notes": ["A reflectance is a flat surface's at normal incidence, and the colour is that of its mirror reflection in daylight. They and ε are means over polarisations. The film is free-standing, and the sunlight is AM1.5G. The sphere is far smaller than the wavelength, and a value for a range is a mean over photon energy. The dip is the lowest clear local minimum from 390 to 750 nm, and its place is only rough.", "The crystal is so anisotropic that the film is calculated from the whole tensor of ε, and not from its mean. The film's value is the daylight that passes through flat grains which are much wider than the wavelength, averaged over all their orientations, for unpolarised light that falls face on. A single crystal 10 nm thick would pass 39 to 56%, depending on its orientation. A film whose grains are far smaller than its thickness would pass 51%, by Bruggeman's effective medium. We haven't tested either model of the grains against a measured film, and grains of a size between them can give a value outside both.", "The free electrons' plasma energy is 1.66 eV (2.8 along a, 0.6 along b and 0.6 along c). The plasmon is given for light polarised along a, where the crystal conducts best. That polarisation's ε₁ first rises through zero at 0.11 eV, but with an ε₂ of 385 that is too damped to count as a plasmon. The lowest zero that is sharp, or has little loss, is the plasmon at 7.74 eV. By axis, the lowest plasmons are: 7.74 eV (a zero at 0.11 eV is too damped) along a, none under 8 eV (a zero at 0.15 eV is too damped) along b and none under 8 eV (a zero at 0.16 eV is too damped) along c.", "Up to 8 eV, the mean ε₂ of the transitions between bands has a local peak of 12 at 3.4 eV. For light polarised along a, the ε₂ of the transitions between bands is already over 1 at 0.3 eV, the lowest energy that is looked at, so no onset is given. A clear window, in which it stays under 1 just above the plasmon, is looked for only where the plasmon lies under 5 eV.", "At 633 nm, by axis, ε is −4.6 + 5.9i along a, 13 + 2.4i along b and 12 + 2.0i along c. Depending on the polarisation, it reflects 56% along a, 32% along b and 31% along c, a contrast of 25 points.", "Between 0.5 and 5 eV, a small sphere of it in water absorbs with its most prominent peak at 2.61 eV, where its cross-section for each volume is 28 μm² per μm³ and ε is −2.4 + 3.4i for the polarisation that absorbs most. By 5 eV that cross-section has risen further, to 58. The sphere's plasmon needs ε₁ near −3.5 and a small ε₂.", "From 0.52 eV to 1.80 eV the crystal is hyperbolic: ε₁ is negative for one polarisation and positive for another, and in both larger in size than ε₂. The loss matters least at 1.40 eV, where ε is −17 + 1.8i along a, 10 + 0.07i along b and 10 + 0.15i along c. Its lower end is set by the negative ε₁, and just beyond it ε is −190 + 192i along a. Its upper end is set by the negative ε₁, and just beyond it ε is −4.8 + 4.9i along a.", "Local fields would change ε most for light polarised perpendicular to its layers. Its free electrons move almost only along one direction. Such a metal often opens a gap by a Peierls distortion, which needs a larger cell or less symmetry than the relaxation allows."]}, "run_times": {"this_property": ["r²SCAN+rVV10 single point with independent-particle optics (5 atoms, 336 k-points, 168-point k-mesh for the optics, 92 bands, k·p interpolation between the k-points): 42 s on 4 vCPUs (Intel Xeon)."]}}